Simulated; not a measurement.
{"formula": "CrThS3", "space_group": "Pnma", "property": "band gap", "method": {"name": "HSE06, without phonons or spin–orbit coupling, but for the values that name the coupling", "program": "dft", "known_error": "In our tests on 44 magnetic insulators of 3d metals, HSE06 missed the measured gap, mostly an edge of absorption, by 0.7 eV on average, and was usually too wide."}, "notes": ["Whether the gap is direct is judged in the zone of the magnetic cell, which is twice as large as the crystal's primitive cell and folds its bands.", "HSE06 can open a false gap in a magnetic chalcogenide, pnictide or intermetallic compound of V, Cr, Fe, Co or Ni that is really a metal, or make a real gap far too wide: in one of our tests three times the measured one.", "That is with the moments along c, and is only an estimate, since a magnet's band edges may be other states in the two methods.", "The remaining notes are on the crystal's structure and ground state.", "r²SCAN can choose the wrong magnetic order, or give one to a crystal that really has none."], "caution": "The crystal's structure or ground state is in some doubt; see the notes after the results.", "values": {"band_gap_eV": 2.0, "gap_type": "indirect", "least_direct_gap_eV": 2.17, "band_gap_with_spin_orbit_eV": 2.0}, "structure": {"cell": {"a": 7.478, "b": 8.921, "c": 6.239}, "sites": [["Cr", "4a", 0, 0, 0], ["Th", "4c", 0.1166, 0.25, 0.452], ["S", "4c", 0.4599, 0.25, 0.6352], ["S", "8d", 0.1673, 0.5567, 0.6757]], "relaxed_in": "r²SCAN", "starting_structure": "a calculated one from the Materials Project"}, "ground_state": {"method": "r²SCAN", "program": "dft", "energy_above_hull_meV_per_atom": 0, "band_gap_eV": 0.62, "band_gap_with_spin_orbit_eV": 0.62, "magnetic_order": "antiferromagnetic"}, "notes_on_the_results": {"notes": ["Spin–orbit coupling doesn't change the gap in r²SCAN on this structure, and so is taken not to change HSE06's.", "The remaining notes are on the crystal's structure and ground state.", "In its magnetic order, a distortion shifts atoms by up to 0.03 Å, which is averaged out in the structure that is given."]}, "run_times": {"this_property": ["HSE06 single point with band energies (40 atoms, 8 k-points, bands at 6 k-points, spin-polarised): 4.1 min on 32 vCPUs (AMD EPYC)."]}}